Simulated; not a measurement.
{"formula": "MgZnO2", "space_group": "Pmc2_1", "property": "a dopant's or impurity's charge states, levels and formation energy", "of": {"defect": "interstitial Ar"}, "series": ["Guests between the atoms in MgZnO2 (Pmc2_1)", "Ar between the atoms in different crystals"], "results": {"r²SCAN": {"method": {"name": "r²SCAN supercell at one k-point, searched from several starting structures in PBEsol, with more supplied afterwards, corrected for its size, and set against HSE06's band edges, with the energies of the states that are stable or nearly so from a larger supercell of 160 atoms", "program": "VASP 6.6.1 for the supercells and the alignment of the band edges, and our DFT code for the host's permittivities, gap in HSE06 and competing phases, with our own scripts for the search, the relaxations and the size correction", "known_error": "As it's run here, against 10 measured levels of interstitials (all in Si or Ge), this method was 0.08 eV off on average, or 7% of the gap (18% at worst), where guessing mid-gap is 27% off. Any that it didn't find in the gap (2) count as at its edge. That passed our mark. The tests of the method as it's run here weren't blind: the calculation, and our rules for which values count, were refined after results on those cases had been seen, though nothing was fitted to them. Formation energies were checked only for 8 interstitial 3d metals in Si, and were 0.43 eV (16%) from measured ones on average, and mostly too low.", "formation_energies": "They are VASP's, all lowered by 0.04 eV, which is our DFT code's difference from it on single points at a charge of 0, each with its own elements. That is because VASP's PAW files here are lighter. At a charge of +2 the shifted energy still lies about 0.12 eV above our DFT code's."}, "values": {"host_band_gap_in_HSE06_eV": 3.87, "stable_charges": [2, 0], "transition_levels": [{"charges": "+2/0", "above_valence_band_eV": 1.4, "below_conduction_band_eV": 2.47}], "formation_energy_with_fermi_level_at_valence_band_top_eV": {"+2": 2.35, "0": 5.15}, "formation_energy_with_fermi_level_in_mid_gap_eV": 5.15, "growth_for_these_energies": {"favours_the_defect": "most", "chemical_potentials_from_elements_at_0_K_eV": {"Ar": 0.0}, "in_equilibrium_with": ["elemental Ar"]}, "further_charges_may_be_stable": true}, "bader_charges": {"method": "Bader's partition of r²SCAN's density in our DFT code, on VASP's structures and spins, in units of e. They are usually much smaller than formal charges.", "by_the_cell's_charge": {"+2": {"guest": -0.05, "nearest_neighbours": [{"element": "Mg", "count": 2, "mean_charge": 1.74, "in_the_perfect_crystal": 1.74}, {"element": "Zn", "count": 2, "mean_charge": 1.23, "in_the_perfect_crystal": 1.27}, {"element": "O", "count": 3, "mean_charge": -1.49, "in_the_perfect_crystal": -1.5}]}, "0": {"guest": -0.09, "nearest_neighbours": [{"element": "Mg", "count": 2, "mean_charge": 1.73, "in_the_perfect_crystal": 1.74}, {"element": "Zn", "count": 1, "mean_charge": 1.26, "in_the_perfect_crystal": 1.27}, {"element": "O", "count": 3, "mean_charge": -1.47, "in_the_perfect_crystal": -1.5}]}}}, "second_code": {"method": "Our DFT code repeated the stable states in r²SCAN as single points on VASP's structures and spins, with its own PAW files and its own energies of the elements. It then searched each for a lower electronic state, with the spin free and the atoms held. The structures, the band edges, any change in a larger supercell and any hydrogen-like estimate are taken from the first calculation, so those aren't checked.", "levels_above_valence_band": {"(+2/0)": {"VASP_eV": 1.4, "dft_eV": 1.46, "difference_as_percent_of_the_gap": 1.6}}, "formation_energy_from_the_elements_in_mid_gap": {"VASP_eV": 5.19, "dft_eV": 5.15, "difference_as_percent": -0.8}, "search_by_charge": {"+2": "It found no state more than 0.05 eV lower.", "0": "It found no state more than 0.05 eV lower."}}}, "HSE06": {"method": {"name": "HSE06 supercell at one k-point, with the atoms relaxed from where r²SCAN left them after a search in PBEsol, and also from where the other hybrid did, and from the structures that were supplied afterwards, and corrected for its size, with r²SCAN's changes of energy in a larger supercell of 160 atoms", "program": "Our DFT code, after the semilocal runs in VASP 6.6.1, with our own scripts for the search, the relaxations and the size correction", "known_error": "As it's run here, against 9 measured levels of interstitials (all in Si or Ge), this method was 0.13 eV off on average, or 12% of the gap (28% at worst), where guessing mid-gap is 26% off. Any that it didn't find in the gap (2) count as at its edge. That missed our pass mark, since it lacked over a fifth of the levels. It gave no value for 1 more. The tests of the method as it's run here weren't blind: the calculation, and our rules for which values count, were refined after results on those cases had been seen, though nothing was fitted to them."}, "values": {"host_band_gap_eV": 3.87, "stable_charges": [2, 0], "transition_levels": [{"charges": "+2/0", "above_valence_band_eV": 1.48, "below_conduction_band_eV": 2.38}], "further_charges_may_be_stable": true}}, "DD-RSH-CAM": {"method": {"name": "DD-RSH-CAM supercell at one k-point, with the atoms relaxed from where r²SCAN left them after a search in PBEsol, and also from where the other hybrid did, and from the structures that were supplied afterwards, and corrected for its size, with r²SCAN's changes of energy in a larger supercell of 160 atoms", "program": "Our DFT code, after the semilocal runs in VASP 6.6.1, with our own scripts for the search, the relaxations and the size correction", "known_error": "As it's run here, against 9 measured levels of interstitials (all in Si or Ge), this method was 0.23 eV off on average, or 20% of the gap (54% at worst), and mostly too high, where guessing mid-gap is 26% off. Any that it didn't find in the gap (2) count as at its edge. That missed our pass mark, since it lacked over a fifth of the levels. It gave no value for 1 more. The tests of the method as it's run here weren't blind: the calculation, and our rules for which values count, were refined after results on those cases had been seen, though nothing was fitted to them."}, "values": {"host_band_gap_eV": 5.73, "stable_charges": [2, 0], "transition_levels": [{"charges": "+2/0", "above_valence_band_eV": 2.79, "below_conduction_band_eV": 2.94}], "further_charges_may_be_stable": true}}}, "formation_energy_from_the_elements_in_mid_gap": {"about": "The guest comes from its element at 0 K, and any atom that it replaces returns to its own, so no compound limits their chemical potentials. The Fermi level is in the middle of HSE06's gap, and each method has its own lowest charge there. The elements have r²SCAN's structures and magnetic orders in each method, but for weak moments and moves worth under 0.05 eV, and any change that r²SCAN found in a larger supercell is added in each. Unless it's noted otherwise, the r²SCAN and rev-vdW-DF2 values are VASP's, shifted by our DFT code's difference from it on single points in r²SCAN. The HSE06 value comes from the same code and supercells as its levels, with no dispersion forces. The rev-vdW-DF2 value comes from single points in VASP on r²SCAN's structures and spins, at each charge within 0.5 eV of the lowest in r²SCAN. HSE06's and rev-vdW-DF2's formation energies haven't been checked against measurements.", "r²SCAN": {"program": "VASP, shifted towards our DFT code", "charge": 0, "energy_eV": 5.15}, "HSE06": {"program": "our DFT code", "charge": 0, "energy_eV": 5.46, "by_charge_with_fermi_level_at_valence_band_top_eV": {"0": 5.46}}, "rev-vdW-DF2": {"program": "VASP, shifted towards our DFT code", "charge": 0, "energy_eV": 5.09}}, "explaining_quantities": {"about": "These are for the first supercell, and the charges that came out stable, except those whose energy is only an estimate. Each functional relaxes from the last one's structure, and stops once it's predicted to gain under 8 meV more (16 in r²SCAN, after its first step), so distances may be a few hundredths of an Å off its own minimum, or still the last one's. One k-point can split bonds that should be equal, by as much as 6% for a soft centre in a narrow gap, and so a splitting of that size doesn't show a real distortion. A guest's move off its site may be false too. Orbitals are Kohn–Sham ones at the supercell's one k-point, which misses the band edges, and count from that functional's own valence-band top with no correction for the cell's charge, so they aren't transition levels. The nearest atoms needn't all be bonded.", "host_band_edges_on_r²SCAN's_structure_with_the_mean_potentials_aligned": {"r²SCAN": {"valence_band_top_eV": 0.0, "conduction_band_bottom_eV": 2.66}, "HSE06": {"valence_band_top_eV": -0.92, "conduction_band_bottom_eV": 2.95}}, "host_static_permittivity_in_r²SCAN_principal_values": [6.5, 6.9, 7.7], "r²SCAN": {"moments_and_shares": "within VASP's atomic spheres", "by_charge": {"+2": {"no_atom_moved_in_this_functional": true, "nearest_atoms_Å": {"Mg": [2.57, 2.66], "Zn": [2.66, 2.67], "O": [3.11, 3.11, 3.12, 3.17, 3.17]}, "largest_move_of_a_host_atom_Å": 3.02, "the_cell's_moment_μB": 0, "highest_filled_orbital": {"eV": 0.0, "percent_on_the_guest": 0}, "lowest_empty_orbital": {"eV": 3.54, "percent_on_the_guest": 1}}, "0": {"nearest_atoms_Å": {"Mg": [2.22], "O": [2.37, 2.61, 2.64], "Zn": [2.69]}, "largest_move_of_a_host_atom_Å": 1.24, "the_cell's_moment_μB": 0, "highest_filled_orbital": {"eV": 0.24, "percent_on_the_guest": 3}, "lowest_empty_orbital": {"eV": 3.54, "percent_on_the_guest": 1}}}}, "HSE06": {"moments_and_shares": "Hirshfeld's and Voronoi's, in our DFT code", "by_charge": {"+2": {"nearest_atoms_Å": {"Mg": [2.56, 2.66], "Zn": [2.66, 2.66], "O": [3.1, 3.1, 3.12, 3.16, 3.16]}, "largest_move_of_a_host_atom_Å": 3.01, "the_cell's_moment_μB": 0, "highest_filled_orbital": {"eV": 0.11, "percent_on_the_guest": 0}, "lowest_empty_orbital": {"eV": 4.78, "percent_on_the_guest": 2}}, "0": {"nearest_atoms_Å": {"Mg": [2.23], "O": [2.36, 2.61, 2.63], "Zn": [2.69]}, "largest_move_of_a_host_atom_Å": 1.24, "the_cell's_moment_μB": 0, "highest_filled_orbital": {"eV": 0.3, "percent_on_the_guest": 4}, "lowest_empty_orbital": {"eV": 4.77, "percent_on_the_guest": 1}}}}, "DD-RSH-CAM": {"moments_and_shares": "Hirshfeld's and Voronoi's, in our DFT code", "by_charge": {"+2": {"nearest_atoms_Å": {"Mg": [2.55, 2.67], "Zn": [2.65, 2.65], "O": [3.1, 3.1, 3.12, 3.17, 3.17]}, "largest_move_of_a_host_atom_Å": 3.01, "the_cell's_moment_μB": 0, "highest_filled_orbital": {"eV": 0.05, "percent_on_the_guest": 0}, "lowest_empty_orbital": {"eV": 6.65, "percent_on_the_guest": 2}}, "0": {"nearest_atoms_Å": {"Mg": [2.22, 2.6], "O": [2.36, 2.6], "Zn": [2.68]}, "largest_move_of_a_host_atom_Å": 1.25, "the_cell's_moment_μB": 0, "highest_filled_orbital": {"eV": 0.31, "percent_on_the_guest": 4}, "lowest_empty_orbital": {"eV": 6.66, "percent_on_the_guest": 1}}}}}, "structure": {"host": {"relaxed_in": "r²SCAN", "relaxed_by": "our DFT code", "cell": {"a": 3.265, "b": 5.614, "c": 5.153}, "sites": [["Mg", "2a", 0, 0.1706, 0], ["Zn", "2b", 0.5, 0.333, 0.5002], ["O", "2a", 0, 0.1638, 0.6163], ["O", "2b", 0.5, 0.3324, 0.1146]], "starting_structure": "an ordered model of a disordered alloy, made by putting other elements into a structure from the Materials Project or the Crystallography Open Database and relaxing it with the learned potential PET-OMat"}, "defect_in_r²SCAN": {"supercell_vectors_Å": [[-6.529, 5.614, 5.153], [-6.529, 5.614, -5.153], [-6.529, -5.614, 5.153]], "the_16_nearest_atoms_from_the_guest_by_charge_Å": {"+2": [["Mg", 0.0, 2.35, -1.04], ["Mg", 0.0, -0.06, 2.66], ["Zn", -2.09, -1.27, -1.04], ["Zn", 2.09, -1.27, -1.05], ["O", -1.65, -1.01, 2.43], ["O", 1.65, -1.01, 2.43], ["O", 0.0, 1.86, 2.5], ["O", 0.78, 1.51, -2.68], ["O", -0.78, 1.51, -2.68], ["O", 1.65, 2.8, -0.18], ["O", -1.65, 2.8, -0.18], ["O", 3.26, -0.05, -0.2], ["O", -3.26, -0.05, -0.2], ["O", 1.65, -2.92, -0.22], ["O", -1.65, -2.92, -0.22], ["Mg", 0.0, -0.21, -3.48]], "0": [["Mg", -0.45, 0.36, 2.15], ["O", -0.52, 0.37, -2.29], ["O", -0.5, -1.64, 1.97], ["Mg", -0.49, -1.58, -2.03], ["O", 1.24, 1.4, 1.86], ["Zn", 1.18, 1.36, -1.99], ["Zn", 1.05, -2.45, 1.0], ["O", 1.08, -2.42, -1.09], ["Mg", 2.71, 0.45, 0.96], ["O", 2.69, 0.41, -1.07], ["O", -2.1, 1.31, 1.73], ["Zn", -2.15, 1.35, -1.92], ["Zn", -2.02, -2.42, 0.99], ["O", -2.03, -2.39, -1.07], ["O", 2.7, -1.44, 1.48], ["Zn", 1.14, 3.12, 0.95]]}}}, "notes": {"on all the methods": ["Where this defect is positive, the Ar atom itself probably stays neutral, and the carriers lie mostly on the host's atoms, so those levels aren't Ar's own. It wasn't tested whether the same distortion would hold them without the Ar, and no barrier to it was calculated.", "Charges from +2 to −2 were calculated, in a supercell of 64 atoms whose images lie 10.0 Å apart. There, at one mean-value k-point, away from Γ, VASP relaxed 95 defect structures with PBEsol, and then, with r²SCAN, the best at each charge that the defect held. A relaxation stops, often at its first step in the second functional, once it is predicted to gain under 4 meV more in the first or 8 meV in the second (16 after its first step), and that gain is counted. One that runs out of steps may have up to 50 meV left. The size correction (after Kumagai and Oba) uses a static permittivity of 6.5 to 7.7 by axis. Of the structures in PBEsol, 60 began from random places, at charges of +2, +1 and 0, and six of these came to no usable end. An earlier best structure at each such charge was also relaxed further in PBEsol, towards a tolerance of 0.2 meV. Where PBEsol left other forms near the best there, the lowest few were relaxed in r²SCAN too. Last, four in PBEsol began from the best structure of a nearby charge. That stage, with its finds carried to nearby charges, lowered the first supercell's own state by 0.33 eV at +2, 1.01 eV at +1 and 0.36 eV at 0. Since the first supercell's size can decide between close structures, two more of them, at charges of +1 and 0, were relaxed in r²SCAN in a larger one too. No clearly lower state came of that. After all that, two more structures were supplied, since other runs of ours suggested a lower state or a further stable charge. At +2 and +1 there were two that we had reached by relaxations, at this charge or others, from a starting structure with the guest in a host atom's place and that atom beside it. Each was relaxed in r²SCAN in the first supercell and, if it was sound there, in the larger one, which decides. That lowered r²SCAN's own state by 0.28 eV at +2. At +1 it came to no usable end in r²SCAN. Each form that we had reached so was also tried in PBEsol at any nearby charge where it seemed promising, and only the best were supplied.", "The search didn't go past a charge of +2, at which two O are bonded to each other. Such a state can often take a further hole, so a higher charge may be stable.", "But for what was supplied, only its likeliest places and some random ones were calculated, so a lower one may have been missed.", "A guest that takes a host atom's site, and leaves that atom between the others, can count as this defect too, but the search often misses such forms. The values aren't compared with those of the two as separate defects, which may cost less.", "At a charge of +2 it has in effect taken one O's site in the first supercell, so the atom without a site is the host's.", "Only the nearest neighbours are listed, so longer bonds may be left out.", "Every value leaves out spin–orbit coupling, which in r²SCAN hardly changes the host's gap.", "The host was relaxed with its symmetry kept. On a coarser k-mesh that both codes took, VASP's gap with the supercell's PAW files differs from our DFT code's in HSE06 by −0.040 eV (−1.0%), and in DD-RSH-CAM by −0.059 eV (−1.0%). The conduction-band bottom is set by our DFT code's gap, so depths below it from VASP's cells would change by as much against VASP's own.", "DD-RSH-CAM's share of exact exchange comes from the electronic permittivity in r²SCAN, and wasn't made self-consistent. Fitted to the screening in the random-phase approximation on r²SCAN's bands, its inverse range is 1.39 Å⁻¹.", "The search can still miss a lower structure. In 91 settled defects of a random sample, twelve further random starting structures at each charge that they held lowered the least energy at some Fermi level by over 0.1 eV in 11, in r²SCAN's first supercell. The median of those falls was 0.4 eV (17% of the gap), and the largest 1.9 eV. Counting unstable charges too, 27 of 424 states fell by over 0.1 eV. This record's search had one more round than was tested there, and how often that still misses a structure wasn't measured.", "At a charge of +2 and 0, the search's last stage replaced its earlier state, for a gain of under 0.5 eV. That earlier state could still be the lower in a larger supercell or a hybrid.", "To scale any error here, 0.1 eV is 2.6% of this crystal's gap in HSE06. The tests and other runs of ours that the methods' notes cite mostly used earlier builds of the programs."], "on r²SCAN": ["Aligned by the mean electrostatic potential, HSE06's valence-band top lies 0.92 eV below r²SCAN's, and its conduction-band bottom 0.29 eV above r²SCAN's, whose gap is 2.66 eV with the supercell's settings. Unless it is said below, a deep level stays put while those edges move, so its depth changes by that edge's shift.", "With r²SCAN, VASP also relaxed the states that are stable or nearly so in a larger supercell, of 160 atoms whose images lie 13.1 Å apart, and corrected them likewise. That changed their energies by −0.06 eV at +2, +0.09 eV at +1 and +0.32 eV at 0. The results include those changes, while the structures and the relaxation that follows a capture are the first cell's. Any other charge takes the change of the nearest one that was repeated. Counting from the valence-band top, the first cell alone gave (+2/0) at 1.21 eV. A still larger cell might move (+2/0) and the formation energy by up to as much again, either way.", "The level (+2/0) takes more than one electron at once (negative U), and there the charge +1 lies 0.17 eV higher.", "At a charge of +2, it has 2 Mg at 2.57 to 2.66 Å, 2 Zn at 2.66 Å and 3 O at 3.11 Å, and one O atom has moved 3.0 Å away from it, and two O have formed a bond of 1.56 Å.", "The following capture's numbers are only for information, and aren't settled, since the energy of one of its two charges isn't. At a charge of +2 the defect can capture an electron from the conduction-band bottom, which frees 2.30 eV. Its luminescence isn't settled, since with the atoms held the charge of +1 didn't stay on the defect, so these numbers are only for information. Of that relaxation, 0.23 eV is the correction for the cell's size, mostly for the ions' polarisation beyond it. The motion and its forces are only those within the cell. An atom moves by 1.5 Å or more, even to the nearest copy of the final structure. Any error in HSE06's gap passes into these energies. So this capture's relaxation may include a step from one well to another, which one pair of parabolas doesn't describe, and no phonon energy, Huang–Rhys factor, barrier or width is given. This capture is at the level (+2/+1), 1.57 eV above the valence-band top and 2.30 eV below the conduction-band bottom. That isn't among the levels above, since the state at a charge of +1 misses being stable by 0.17 eV where it comes nearest. In that state, with one unpaired electron and 79% of the atoms' spin on two O, it has 2 Mg at 2.30 to 2.58 Å, 3 O at 2.30 to 2.66 Å and 1 Zn at 2.65 Å, and one O atom has moved 1.3 Å away from it.", "These numbers aren't settled, and are only for information. With the Fermi level at the valence-band top, the formation energy came out at 3.92 eV at a charge of +1.", "The size correction reaches 1.5 eV in the first supercell, so the energy at a charge of +2 is less sure. HSE06 often makes so wide a gap too narrow, by a few tenths of an eV or, in the widest, by over 2 eV, so levels may lie further from one edge or both than is given, and one just inside the true gap may be missed. The edges' error also passes into the formation energies of charged states, and of those with a shallow or localised carrier.", "At a charge of +2, some of the holes are in a bond between the host's own O atoms. In r²SCAN the lowest such bond that we found in the perfect crystal, calculated likewise, has its own level (+2/0) 0.53 eV below the valence-band top. To move two of the defect's holes into one far away would cost 3.85 eV at +2.", "The chemical potentials rest on energies at 0 K in r²SCAN, by our DFT code, of the elements, the host and any competing phases, each relaxed within its symmetry and searched for lower magnetic states in small cells. Those phases were picked from lists of known and predicted crystals by earlier calculations and learned potentials' estimates, so one may have been missed. Unmeasured cells that seem to be only the host with a little of the guest weren't counted.", "Between the charges +2 and 0 this Ar's Bader charge changes by only 0.04 e, so the carriers that make that difference probably lie mostly on the host's atoms."], "on HSE06": ["Our DFT code then relaxed the perfect cell and six of the defect's structures in HSE06, on the same lattice. The perfect cell's atoms moved by up to 0.01 Å, which gained 0.01 eV, and the defect's structures were given the same moves beforehand. The valence-band top and the gap of 3.87 eV are HSE06's by our DFT code for the crystal's own cell, whose atoms were relaxed likewise, but on a k-mesh and with its symmetry kept. That hardly changed the gap.", "At each structure's end our DFT code searched for a lower electronic state, with the net spin free. The atoms were held in that search, so it can miss a state that is lower only once they have moved. For the states that count it found none more than 0.03 eV lower.", "At a charge of +1 the defect was also relaxed from the structure and spin that it has in DD-RSH-CAM, which gave no clearly lower state that it holds tightly. Last, this hybrid relaxed the defect straight from each supplied structure. At +2 that gave the state that counts, whose gain on relaxing is from there. At +1 that came to no usable end.", "With r²SCAN, VASP also relaxed the states that are stable or nearly so in a larger supercell, of 160 atoms whose images lie 13.1 Å apart, and corrected them likewise. That changed their energies by −0.06 eV at +2, +0.09 eV at +1 and +0.32 eV at 0. HSE06 wasn't run in that cell, and its energies at those charges are given the same changes. A still larger cell might move a level by up to as much again, either way. Any other charge takes the change of the nearest one that was repeated.", "As the Fermi level rises through the gap, the defect's charge goes from +2 to 0. (+2/0) lies 1.48 eV above the valence-band top and 2.38 eV below the conduction-band bottom. It takes more than one electron at once (negative U), and there the charge +1 lies 0.37 eV higher. No negative state was found to be stable in the gap.", "Counting from the valence-band top, the study from r²SCAN's energies, in the same gap, has (+2/0) at 1.40 eV.", "At a charge of +2, it has 2 Mg at 2.56 to 2.66 Å, 2 Zn at 2.66 Å and 3 O at 3.10 Å, and one O atom has moved 3.0 Å away from it, and two O have formed a bond of 1.48 Å.", "The defect's own relaxation in HSE06 gained 0.07 eV at +2, 0.08 eV at +1 and 0.02 eV at 0.", "The following capture's numbers are only for information, and aren't settled, since one of its two states isn't counted as stable. At a charge of +2 the defect can capture an electron from the conduction-band bottom, which frees 2.01 eV. Its luminescence isn't settled, since with the atoms held the charge of +1 didn't stay on the defect, so these numbers are only for information. The atoms then rearrange, by 12.3 amu^½ Å in mass-weighted distance, and give 2.50 eV to phonons, which is more than that, so it gives off no light. Of that relaxation, 0.23 eV is the correction for the cell's size, mostly for the ions' polarisation beyond it. The motion and its forces are only those within the cell. An atom moves by 1.5 Å or more, even to the nearest copy of the final structure. Any error in HSE06's gap passes into these energies. So this capture's relaxation may include a step from one well to another, which one pair of parabolas doesn't describe, and no phonon energy, Huang–Rhys factor, barrier or width is given. This capture is at the level (+2/+1), 1.85 eV above the valence-band top and 2.01 eV below the conduction-band bottom. That isn't among the levels above, since the state at a charge of +1 misses being stable by 0.37 eV where it comes nearest. In that state, with one unpaired electron and 86% of the atoms' spin on two O, it has 3 O at 2.28 to 2.66 Å, 2 Mg at 2.30 to 2.58 Å and 1 Zn at 2.65 Å, and one O atom has moved 1.3 Å away from it.", "HSE06 often makes so wide a gap too narrow, by a few tenths of an eV or, in the widest, by over 2 eV, so levels may lie further from one edge or both than is given, and one just inside the true gap may be missed.", "At a charge of +2, some of the holes are in a bond between the host's own O atoms. In HSE06 the lowest such bond that we found in the perfect crystal, calculated likewise, has its own level (+2/0) 0.40 eV below the valence-band top. To move two of the defect's holes into one far away would cost 3.76 eV at +2."], "on DD-RSH-CAM": ["Our DFT code then relaxed the perfect cell and six of the defect's structures in DD-RSH-CAM, on the same lattice. The perfect cell's atoms moved by up to 0.01 Å, which gained 0.01 eV, and the defect's structures were given the same moves beforehand. The valence-band top and the gap of 5.73 eV are DD-RSH-CAM's by our DFT code for the crystal's own cell, whose atoms were relaxed likewise, but on a k-mesh and with its symmetry kept. That widened the gap by 0.01 eV. DD-RSH-CAM's share of exact exchange falls from 100% at short range to 30% at long range, which is the inverse of the crystal's electronic permittivity, and is half way between at 0.3 Å.", "At each structure's end our DFT code searched for a lower electronic state, with the net spin free. The atoms were held in that search, so it can miss a state that is lower only once they have moved. For the states that count it found none more than 0.03 eV lower.", "At a charge of +1 the defect was also relaxed from the structure and spin that it has in HSE06, which gave no clearly lower state that it holds tightly. Last, this hybrid relaxed the defect straight from each supplied structure. At +2 that gave the state that counts, whose gain on relaxing is from there. At +1 that came to no usable end.", "With r²SCAN, VASP also relaxed the states that are stable or nearly so in a larger supercell, of 160 atoms whose images lie 13.1 Å apart, and corrected them likewise. That changed their energies by −0.06 eV at +2, +0.09 eV at +1 and +0.32 eV at 0. DD-RSH-CAM wasn't run in that cell, and its energies at those charges are given the same changes. A still larger cell might move a level by up to as much again, either way. Any other charge takes the change of the nearest one that was repeated.", "As the Fermi level rises through the gap, the defect's charge goes from +2 to 0. (+2/0) lies 2.79 eV above the valence-band top and 2.94 eV below the conduction-band bottom. It takes more than one electron at once (negative U), and there the charge +1 lies 0.17 eV higher. No negative state was found to be stable in the gap.", "Counting from the valence-band top, the study from r²SCAN's energies, in HSE06's gap of 3.9 eV, has (+2/0) at 1.40 eV. That puts (+2/0) 2.47 eV below HSE06's conduction-band bottom.", "At a charge of +2, it has 2 Mg at 2.55 to 2.67 Å, 2 Zn at 2.65 Å and 2 O at 3.10 Å, and one O atom has moved 3.0 Å away from it, and two O have formed a bond of 1.45 Å.", "The defect's own relaxation in DD-RSH-CAM gained 0.16 eV at +2, 0.29 eV at +1 and 0.04 eV at 0.", "The following capture's numbers are only for information, and aren't settled, since one of its two states isn't counted as stable. At a charge of +1 the defect can capture a hole from the valence-band top, which frees 2.96 eV. Of that relaxation, 0.30 eV is the correction for the cell's size, mostly for the ions' polarisation beyond it. The motion and its forces are only those within the cell. An atom moves by 1.5 Å or more, even to the nearest copy of the final structure. Any error in DD-RSH-CAM's gap passes into these energies. So this capture's relaxation may include a step from one well to another, which one pair of parabolas doesn't describe, and no phonon energy, Huang–Rhys factor, barrier or width is given. This capture is at the level (+2/+1), 2.96 eV above the valence-band top and 2.78 eV below the conduction-band bottom. That isn't among the levels above, since the state at a charge of +1 misses being stable by 0.17 eV where it comes nearest.", "In our tests on oxides of Zn, Cd or main-group metals, DD-RSH-CAM's gap was usually wider than the measured one, in nine of them by 0.7 eV on average. So this gap may be too wide, and levels may lie nearer one edge or both than is given.", "At a charge of +2, some of the holes are in a bond between the host's own O atoms. In DD-RSH-CAM the lowest such bond that we found in the perfect crystal, calculated likewise, has its own level (+2/0) 0.93 eV above the valence-band top. To move two of the defect's holes into one far away would cost 3.72 eV at +2."]}, "run_times": ["HSE06 single point, with a search for lower states, in our DFT code (64 atoms): 159 s on 8 vCPUs (AMD EPYC).", "HSE06 relaxation, with a search for lower states, in our DFT code, 5 runs (64 to 65 atoms): 133 to 401 s each on 8 vCPUs (AMD EPYC).", "HSE06 band edges of the host in our DFT code (8 atoms): 12 s on 16 vCPUs (AMD EPYC).", "HSE06 relaxation of the host's own cell in our DFT code (8 atoms): 16 s on 8 vCPUs (AMD EPYC).", "HSE06 band edges of the host in our DFT code (8 atoms): 24 s on 8 vCPUs (AMD EPYC).", "DD-RSH-CAM single point, with a search for lower states, in our DFT code (64 atoms): 240 s on 8 vCPUs (AMD EPYC).", "DD-RSH-CAM relaxation, with a search for lower states, in our DFT code, 5 runs (64 to 65 atoms): 191 to 1,342 s each on 8 vCPUs (AMD EPYC).", "DD-RSH-CAM band edges of the host in our DFT code (8 atoms): 14 s on 16 vCPUs (AMD EPYC).", "DD-RSH-CAM relaxation of the host's own cell in our DFT code (8 atoms): 81 s on 8 vCPUs (Intel Xeon).", "DD-RSH-CAM band edges of the host in our DFT code (8 atoms): 54 s on 8 vCPUs (Intel Xeon).", "HSE06 relaxation, with a search for lower states, in our DFT code, 2 runs (65 atoms): 14 to 18 s each on one H100.", "HSE06 single point, with a search for lower states, in our DFT code (65 atoms): 13 s on one H100.", "DD-RSH-CAM relaxation, with a search for lower states, in our DFT code, 3 runs (65 atoms): 18 to 25 s each on one H100.", "DD-RSH-CAM single point, with a search for lower states, in our DFT code (65 atoms): 21 s on one H100.", "HSE06 single point of a reference in our DFT code (1 atoms): 6 s on 8 vCPUs (AMD EPYC).", "r²SCAN single point, with a search for lower states, in our DFT code, 3 runs (64 to 65 atoms): 29 to 49 s each on 8 vCPUs (AMD EPYC, AMD EPYC 9755).", "r²SCAN single point of a reference in our DFT code (1 atoms): 6 s on 8 vCPUs (Intel Xeon)."]}